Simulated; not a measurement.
{"formula": "Ca2Ag5Zn5", "space_group": "Pmmm", "property": "optical response and colour of a metal", "method": {"name": "r²SCAN", "program": "dft", "known_error": "In our tests on 21 metals, its reflectance near 633 nm missed the measured one by 4 percentage points in the median, but by 19 to 28 in copper, TiN and AuAl₂, and in an earlier test by 38 in VN."}, "notes": ["The spectrum is that of independent particles, without local fields or spin–orbit coupling. The free electrons' damping isn't calculated, but taken as 0.1 eV. The transitions between bands are smeared by 0.1 eV, and their lifetimes, which would smooth peaks and dips, are left out.", "A reflectance is a flat surface's at normal incidence, and the colour is that of its mirror reflection in daylight. They and ε are means over polarisations. The film is free-standing and has that mean ε, and the sunlight is AM1.5G. The sphere is far smaller than the wavelength, and a value for a range is a mean over photon energy.", "r²SCAN puts the filled d bands of Ag too high, so any transitions from them begin too low, in a true metal by some tenths of an eV.", "The lowest plasmon is taken as the first energy at which ε₁ rises through zero with an ε₂ under 2, or under 5 if that zero is sharp. The strongest peak of energy loss can lie far higher. Over 8 eV ε₁ often grazes zero, so the plasmon can be many eV wide, and another zero could have counted. Its energy hasn't been tested against measurement."], "structure": {"cell": {"a": 4.479, "b": 5.307, "c": 9.482}, "sites": [["Ca", "1a", 0, 0, 0], ["Ca", "1g", 0, 0.5, 0.5], ["Ag", "1d", 0.5, 0, 0.5], ["Ag", "2q", 0, 0, 0.3207], ["Ag", "2r", 0, 0.5, 0.1666], ["Zn", "1f", 0.5, 0.5, 0], ["Zn", "4v", 0.5, 0.2502, 0.2457]], "relaxed_in": "r²SCAN", "starting_structure": "a calculated one from the Alexandria database"}, "values": {"unscreened_plasma_energy_of_free_electrons_eV": 6.58, "least_unscreened_plasma_energy_over_polarisations_eV": 5.71, "polarisation_of_plasmon_and_onset": "along a", "lowest_plasmon_eV": 9.11, "interband_onset_eV": null, "reflectance_percent": {"450 nm": 66, "550 nm": 76, "633 nm": 79, "650 nm": 80}, "permittivity_at_633_nm": {"ε1": -15, "ε2": 8.5}, "interband_ε2": {"0.5 eV": 71, "0.75 eV": 42, "1 eV": 23, "1.25 eV": 14, "1.5 eV": 12, "2 eV": 7.8, "3 eV": 4.8, "5 eV": 5.0}, "plasmonic_quality_−ε1/ε2_at_633_nm": 1.7, "colour_CIELAB": {"L*": 90, "a*": -2, "b*": 9, "C*": 9}, "sunlight_absorbed_by_an_opaque_piece_percent": 20, "daylight_through_a_10_nm_film_percent": 41, "width_of_hyperbolic_range_eV": 0.0, "absorption_of_a_small_sphere_in_water_um2_per_um3": {"400 to 700 nm": 32, "700 to 1350 nm": 2.5}, "mean_interband_ε2_from_800_to_2500_nm": 29}, "ground_state": {"method": "r²SCAN", "program": "dft", "energy_above_hull_meV_per_atom": 1, "magnetic_order": "none"}, "notes_on_the_results": {"notes": ["The free electrons' plasma energy is 6.58 eV (7.4 along a, 6.5 along b and 5.7 along c). The plasmon is given for light polarised along a, where the crystal conducts best. With the transitions between bands, the lowest plasmon lies at 9.11 eV, where that polarisation's ε₁ rises through zero and ε₂, with the free electrons' part, is 1.3.", "Up to 8 eV, the mean ε₂ of the transitions between bands has a local peak of 5.7 at 4.6 eV. For light polarised along a, the ε₂ of the transitions between bands is already over 1 at 0.3 eV, the lowest energy that is looked at, so no onset is given. A clear window, in which it stays under 1 just above the plasmon, is looked for only where the plasmon lies under 5 eV.", "At 633 nm, depending on the polarisation, it reflects 77% along a, 82% along b and 78% along c, a contrast of 5 points.", "Between 0.5 and 5 eV, a small sphere of it in water absorbs with its most prominent peak at 3.47 eV, where its cross-section for each volume is 88 μm² per μm³ and ε is −3.2 + 3.5i for the polarisation that absorbs most. The sphere's plasmon needs ε₁ near −3.5 and a small ε₂.", "From 7.89 eV to 7.96 eV, ε₁ is negative for one polarisation and positive for another. But to count as hyperbolic it has to be larger in size than ε₂ in both, and no such range is 0.05 eV wide. Within that stretch it comes nearest at 7.92 eV, where ε is −0.35 + 1.4i along a, −0.49 + 1.9i along b and 0.01 + 2.1i along c."]}, "run_times": {"this_property": ["r²SCAN single point with independent-particle optics (12 atoms, 252 k-points, 126-point k-mesh for the optics, 166 bands, k·p interpolation between the k-points): 2.7 min on 4 vCPUs (AMD EPYC)."]}}